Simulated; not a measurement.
{"formula": "Ca2Mg5As3N2", "space_group": "I4/mmm", "property": "electric field gradients and quadrupole couplings", "method": {"name": "r²SCAN", "program": "dft", "known_error": "In our tests on 74 crystals, 83 quadrupole couplings of various elements lay typically 10% from the measured ones, and within 25% four times in five, though small ones can be far off."}, "caution": "Some of these results are doubtful; see the notes after them.", "values": {"sites": null}, "structure": {"cell": {"a": 4.221, "c": 23.569}, "sites": [["Ca", "4e", 0, 0, 0.1943], ["Mg", "2a", 0, 0, 0], ["Mg", "8g", 0, 0.5, 0.0912], ["As", "2b", 0, 0, 0.5], ["As", "4e", 0, 0, 0.3243], ["N", "4e", 0, 0, 0.0883]], "relaxed_in": "r²SCAN", "starting_structure": "a calculated one from the Alexandria database"}, "ground_state": {"method": "r²SCAN", "program": "dft", "energy_above_hull_meV_per_atom": 55, "magnetic_order": "none"}, "notes_on_the_results": {"notes": ["The gradients are for atoms at rest. Vzz is the tensor's principal value of largest size, in 10²¹ V/m², and η its asymmetry. C_Q is the size of eQVzz/h, for ⁷⁵As, which has spin 3/2 and Q = +311 mb (Stone, IAEA, INDC(NDS)-0833, 2021). A site's number counts its element's sites in the structure's order. None is given as a value, since a gradient at As didn't settle.", "The gradient at As1 didn't settle, since its Vzz of about +1.19 changes by 0.65 on a coarser mesh of k-points.", "The gradient at As2 didn't settle, since its Vzz of about +1.44 changes by 0.49 on a coarser mesh of k-points.", "Vzz at other sites: Ca −1.65, Mg1 −5.12, Mg2 −4.34, N −0.32.", "At another element's site that isn't called unsure, a coarser mesh of k-points may change the gradient by up to a quarter, or by 0.04 × 10²¹ V/m² where it is small."]}, "run_times": {"this_property": ["r²SCAN single point with electric field gradients (12 atoms, 1,125 k-points): 9 s on 16 vCPUs (AMD EPYC).", "r²SCAN single point with electric field gradients (12 atoms, 576 k-points): 20 s on 4 vCPUs (AMD EPYC).", "Together these used 3.7 vCPU-minutes."]}}